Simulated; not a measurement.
{"title": "The residual resistivity of NiSi (MnP type) with Pd on sites of Ni, 12.0 for each 100 of all its sites, which is 24% of its Ni sites", "composition, at.%": {"Ni": 38.0, "Si": 50.0, "Pd": 12.0}, "the perfect crystal": "NiSi (MnP type), Pnma (62)", "series": ["The residual resistivity of NiSi (MnP type) with Pd on sites of Ni", "The residual resistivity of NiSi (MnP type) with defects, about 12 for each 100 of all the crystal's sites", "The residual resistivity of silicides with Pd on sites of the other element, about 12 for each 100 of all the crystal's sites"], "method": "The Kubo–Greenwood formula, summed by our own script on the levels and velocities of plane-wave PAW DFT in VASP 6.6.1, in r²SCAN, PBEsol and LDA, all on structures that PBEsol relaxed at 400 eV on 2×2×2 k-points. Each method has one self-consistent run on each cell, on 8 other inequivalent k-points, at 400 eV, with a Gaussian smearing of 0.1 eV and the PBE PAW datasets Si, Ni and Pd. These cells have no spin, since PBEsol, begun with parallel moments, had kept none over 0.15 μB by the end of its relaxation, though its iterations can lose weak ones. A periodic cell conducts perfectly by itself, so each one's conductivity, as a mean over directions, was summed with an added scattering rate η of 0.1 to 0.5 eV (a Lorentzian's half width), and fitted to 1/(ρ + aη) + cη. The result is the cells' mean ρ, and the extrapolation is our own. The atoms are at rest, so it leaves out phonons, as well as grain boundaries, surfaces, spin–orbit coupling and localisation beyond the cell.", "structures found by": "Three supercells of different shapes each had 96 Ni and 96 Si sites. In each, 23 random Ni atoms were replaced by Pd. Each cell was shaken and relaxed on the learned potential PET-MAD, and PBEsol then relaxed its atoms and its cell. The disorder is frozen in, and wasn't annealed. We didn't calculate whether the crystal would hold so much, or would hold it in this form, so a real film may instead have other defects, clusters or a second phase.", "our tests": "We compared about 680 of our results with about 3 defects for each 100 sites, in PBEsol, with the dilute limit by another method and program, which they needn't match exactly. In hosts with ample carriers, about 530 defects with no spin gave a median of 0.99 times that limit, with four fifths between 0.78 and 1.22 times, and all between 0.3 and 2.5. Another 70 weak scatterers, whose limit is under 5 µΩ·cm, gave 0.8 to 2.3 times, and 34 that were run with spin 0.2 to 1.9. In semimetals and other hosts with few carriers, 46 gave 0.1 to 3.3 times. That leaves out the cases that we call unresolved and ten whose guests lay in another place, and no larger amount was compared. The functionals share these errors, so their spread is no bound on them.", "lab check": "This method narrowly passed its lab check on crystals. r²SCAN (or PBEsol, for three with moments) was off by a factor of 1.32 on average, where our limit for passing is 1.35, against the measured residual resistivities of 21 crystals with 2 to 26% of vacancies or solutes. It gave 0.6 to 1.3 times the measured value, but 3.5 times for one nitride whose perfect crystal is unstable. It put in the right order all ten pairs that differ only in amount, and whose measured values differ by over 20%. None had interstitials or exchanged atoms, and none was of NiAl, TiN, Ru, Mo, Rh or Ir.", "doubts": ["Some of these results are doubtful; see the notes after them."], "results": {"r²SCAN": {"the same for the perfect crystal, which should give zero, µΩ·cm": 0.9, "states at the Fermi level, per eV and atom": 0.27, "the perfect crystal's states there": 0.26}, "LDA": {"the same for the perfect crystal, which should give zero, µΩ·cm": 0.9, "states at the Fermi level, per eV and atom": 0.28, "the perfect crystal's states there": 0.27}}, "the methods' range, as % of their mean": 2, "the resistivity over the number of defects for each 100 of all the sites, µΩ·cm": {"r²SCAN": 0.88, "LDA": 0.87}, "each element's rough share of the states at the Fermi level within the atoms' spheres, in r²SCAN, %": {"Ni": 66, "Si": 21, "Pd": 13}, "the first cell": {"vectors, Å": [[0.0, 6.633, -11.449], [-10.568, -6.622, -5.719], [-10.564, 6.619, 5.716]], "atoms, Å": [["Si", -14.91, 0.82, -5.26], ["Si", -14.2, 2.55, -2.45], ["Si", -11.43, 2.44, -0.46], ["Si", -12.2, 0.82, -3.41], ["Si", -14.96, 0.85, 0.43], ["Si", -14.18, 9.11, -8.14], ["Si", -11.46, 9.08, -6.14], ["Si", -12.21, 7.41, -9.01], ["Si", -14.88, 4.18, -11.16], ["Si", -14.07, 5.83, -8.17], ["Si", -11.48, 5.85, -6.14], ["Si", -12.13, 4.19, -9.06], ["Si", -14.96, 4.16, -5.18], ["Si", -14.17, 5.79, -2.45], ["Si", -11.56, 5.87, -0.4], ["Si", -12.32, 4.13, -3.39], ["Si", -14.95, 4.19, 0.4], ["Si", -3.64, -0.79, -2.48], ["Si", -11.45, 12.49, -6.11], ["Si", -12.11, 4.22, 2.35], ["Si", -14.8, 7.42, -5.24], ["Si", -3.54, 2.49, -8.07], ["Si", -11.52, 9.11, -0.65], ["Si", -12.25, 7.45, -3.34], ["Si", -9.64, -2.43, -5.25], ["Si", -8.88, -0.84, -2.42], ["Si", -6.29, 5.79, -11.96], ["Si", -6.97, -2.48, -3.31], ["Si", -9.57, 0.89, -11.04], ["Si", -8.86, 2.53, -8.14], ["Si", -6.23, 2.5, -6.33], ["Si", -7.04, 0.8, -9.02], ["Si", -9.59, 0.78, -5.19], ["Si", -8.87, 2.44, -2.35], ["Si", -6.2, 2.47, -0.53], ["Si", -6.98, 0.74, -3.26], ["Si", -9.64, 0.77, 0.4], ["Si", -8.94, 9.11, -8.05], ["Si", -6.24, 9.11, -6.34], ["Si", -7.01, 7.45, -8.94], ["Si", -9.59, 4.16, -10.98], ["Si", -8.91, 5.81, -8.13], ["Si", -6.27, 5.79, -6.17], ["Si", -7.07, 4.17, -8.98], ["Si", -9.66, 4.19, -5.27], ["Si", -8.84, 5.84, -2.45], ["Si", -6.2, 5.8, -0.5], ["Si", -6.98, 4.24, -3.24], ["Si", -9.67, 4.15, 0.5], ["Si", -8.91, 5.8, 3.38], ["Si", -16.87, 5.78, -12.0], ["Si", -6.93, 4.13, 2.48], ["Si", -9.64, 7.41, -5.27], ["Si", -8.94, 9.1, -2.34], ["Si", -16.8, 2.47, -6.18], ["Si", -6.96, 7.37, -3.27], ["Si", -9.63, 7.45, 0.32], ["Si", -19.4, 2.41, -2.42], ["Si", -16.75, 2.45, -0.43], ["Si", -17.5, 0.89, -3.28], ["Si", -9.66, 10.81, -5.28], ["Si", -19.43, 5.79, -8.13], ["Si", -16.83, 5.76, -6.11], ["Si", -17.6, 4.17, -8.92], ["Si", -4.34, 0.75, -5.36], ["Si", -3.58, 2.47, -2.25], ["Si", -11.52, -4.14, -6.31], ["Si", -1.71, 0.73, -3.24], ["Si", -4.35, 0.83, 0.37], ["Si", -14.21, 2.48, -13.78], ["Si", -11.43, 2.49, -11.98], ["Si", -12.26, 0.75, -14.68], ["Si", -4.33, 4.14, -11.03], ["Si", -3.53, 5.8, -8.09], ["Si", -11.58, -0.82, -11.97], ["Si", -1.67, 4.16, -9.06], ["Si", -4.34, 4.22, -5.36], ["Si", -14.19, -0.82, -8.13], ["Si", -11.56, -0.89, -6.09], ["Si", -12.33, -2.44, -8.92], ["Si", -14.97, -2.45, -5.27], ["Si", -14.2, -0.89, -2.48], ["Si", -11.47, 5.76, -11.87], ["Si", -12.25, -2.39, -3.26], ["Si", -14.91, 0.74, -11.06], ["Si", -14.19, 2.42, -8.02], ["Si", -11.5, 2.5, -6.06], ["Si", -12.35, 0.81, -9.01], ["Si", -9.54, -5.84, -5.29], ["Si", -8.82, 2.5, -13.77], ["Si", -6.34, 2.58, -11.93], ["Si", -17.64, 7.48, -9.09], ["Si", -9.57, -2.49, -11.1], ["Si", -8.81, -0.82, -8.17], ["Si", -6.22, -0.77, -6.16], ["Si", -17.48, 4.13, -3.43], ["Ni", -15.81, 0.83, -1.8], ["Ni", -13.28, 2.44, -4.63], ["Ni", -10.59, 2.48, -3.92], ["Ni", -10.59, 2.43, 1.8], ["Ni", -13.13, 7.48, -6.8], ["Ni", -15.82, 4.15, -7.43], ["Ni", -13.21, 5.77, -10.37], ["Ni", -10.57, 5.82, -9.67], ["Ni", -15.82, 4.16, -1.81], ["Ni", -13.24, 5.82, -4.63], ["Ni", -10.61, 5.82, -3.95], ["Ni", -13.21, 4.18, -1.12], ["Ni", -5.26, 4.16, -13.25], ["Ni", -13.27, 5.79, 1.06], ["Ni", -10.58, 5.87, 1.78], ["Ni", -5.25, 0.79, -7.52], ["Ni", -13.21, 9.11, -4.63], ["Ni", -10.61, 9.11, -3.93], ["Ni", -13.17, 7.39, -1.13], ["Ni", -10.5, 4.18, -13.21], ["Ni", -7.95, -0.84, -4.62], ["Ni", -5.34, -0.83, -3.95], ["Ni", -7.91, 4.2, -12.52], ["Ni", -7.99, 2.51, -10.35], ["Ni", -7.89, 0.82, -6.81], ["Ni", -10.52, 0.78, -1.81], ["Ni", -7.9, 0.79, -1.1], ["Ni", -10.52, 7.44, -7.49], ["Ni", -5.31, 2.46, 1.79], ["Ni", -7.91, 7.42, -6.81], ["Ni", -10.51, 4.15, -7.48], ["Ni", -7.99, 5.82, -10.37], ["Ni", -7.93, 4.19, -6.81], ["Ni", -7.97, 5.79, -4.65], ["Ni", -5.32, 5.79, -3.94], ["Ni", -7.89, 4.15, -1.11], ["Ni", -10.51, 10.79, -7.48], ["Ni", -15.9, -0.82, -3.94], ["Ni", -7.92, 10.78, -6.83], ["Ni", -10.54, 7.4, -1.83], ["Ni", -7.87, 7.47, -1.11], ["Ni", -10.5, 7.42, 3.95], ["Ni", -18.51, 2.46, -4.68], ["Ni", -15.9, 2.46, -3.95], ["Ni", -18.42, 0.83, -1.08], ["Ni", -10.53, 10.81, -1.83], ["Ni", -18.54, 5.76, -10.38], ["Ni", -18.43, 4.13, -6.8], ["Ni", -5.25, 0.77, -1.77], ["Ni", -2.59, 0.75, -1.08], ["Ni", -5.24, 7.41, -7.49], ["Ni", -13.16, 0.84, -12.54], ["Ni", -5.25, 4.19, -7.49], ["Ni", -2.66, 5.82, -10.35], ["Ni", -10.58, -0.79, -15.37], ["Ni", -2.58, 4.16, -6.84], ["Ni", -5.24, 4.16, -1.76], ["Ni", -13.27, -0.84, -10.38], ["Ni", -13.21, -2.42, -6.78], ["Ni", -15.79, 4.16, -13.27], ["Ni", -13.29, -0.84, -4.64], ["Ni", -10.6, -0.84, -3.91], ["Ni", -13.12, 4.17, -12.57], ["Ni", -15.81, 0.81, -7.48], ["Ni", -10.57, 2.49, -9.69], ["Ni", -13.19, 0.78, -6.76], ["Ni", -10.49, 0.78, -13.21], ["Ni", -7.95, -4.12, -4.63], ["Ni", -15.91, 2.53, 1.77], ["Ni", -7.88, 0.81, -12.52], ["Ni", -10.52, -2.45, -7.47], ["Ni", -7.97, -0.84, -10.38], ["Ni", -15.9, 5.85, -3.93], ["Pd", -13.18, 0.8, -1.12], ["Pd", -15.84, 7.46, -7.5], ["Pd", -13.23, 2.52, 1.07], ["Pd", -13.17, 4.15, -6.75], ["Pd", -13.13, 10.8, -6.82], ["Pd", -10.55, 0.83, -7.47], ["Pd", -5.32, 2.48, -9.63], ["Pd", -7.95, 2.52, -4.67], ["Pd", -5.3, 2.49, -3.92], ["Pd", -7.95, 2.47, 1.06], ["Pd", -5.33, 5.81, -9.65], ["Pd", -10.56, 4.19, -1.81], ["Pd", -7.95, 5.81, 1.07], ["Pd", -7.97, 9.11, -4.67], ["Pd", -15.88, 2.5, -9.66], ["Pd", -15.9, 5.75, -9.68], ["Pd", -2.66, 2.47, -4.68], ["Pd", -10.59, -4.13, -9.67], ["Pd", -13.24, -4.14, -4.66], ["Pd", -10.57, -4.17, -3.9], ["Pd", -10.62, -0.85, -9.69], ["Pd", -13.2, 2.52, -10.41], ["Pd", -7.87, -2.5, -6.79]]}, "notes_on_the_results": {"doubts": ["In r²SCAN, PBEsol and LDA a higher range of η moves the value by over 20%.", "The perfect crystal should give zero, but gives 0.95 µΩ·cm in PBEsol and 0.94 µΩ·cm in LDA, as the fit can take low transitions between a crystal's own bands for scattering. This value may be too high by about as much."]}, "run_times": ["relaxations with the learned potential PET-MAD, and not DFT, 4 runs (192 atoms): 35 to 59 s each on 4 vCPUs (AMD EPYC).", "PBEsol test for moments, in VASP, 4 runs (192 atoms): 892 to 2,287 s each on 32 vCPUs (AMD EPYC).", "PBEsol relaxation, in VASP, 4 runs (192 atoms): 1,299 to 3,057 s each on 32 vCPUs (AMD EPYC).", "r²SCAN single point with optical matrix elements, in VASP, 6 runs (192 atoms): 1,381 to 3,677 s each on 32 vCPUs (AMD EPYC, Intel Xeon).", "PBEsol single point with optical matrix elements, in VASP, 6 runs (192 atoms): 1,241 to 2,910 s each on 32 vCPUs (AMD EPYC).", "LDA single point with optical matrix elements, in VASP, 6 runs (192 atoms): 884 to 1,893 s each on 32 vCPUs (AMD EPYC, Intel Xeon)."]}